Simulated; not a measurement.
{"material": "amorphous Zr₀.₆Ca₀.₄O₁.₆ on GaN", "family": "amorphous insulators on GaN and silicon carbide", "design": {"channel": "GaN", "host": "Zr", "guest": "Ca", "share": 0.4, "nitrogen": 0}, "what": "one cell of amorphous Zr₀.₆Ca₀.₄O₁.₆", "formula": "Ca16Zr24O64", "method": "Quenched from the melt with the learned potential PET-MAD, which also gave the vibrations, and relaxed with its cell in r²SCAN (our DFT code). The gap with vibrations is from one snapshot, so its difference from the gap at rest is noisy. A gap is at Γ. It passes over one filled level for every 20 anions, and up to as many empty ones that are spread over fewer than ten atoms. The optical permittivity is from r²SCAN in VASP.", "check_against_measurements": {"summary": "Barriers for holes were compared with 18 photoemission values from three groups, mostly of simple oxides on GaN. A change of insulator within one group's values was 0.63 eV off, against 1.03 eV for predicting no change, but among the metal oxides alone it was hardly better than predicting no change. Barriers for electrons failed the same check (1.6 eV off, no better than no change), and oxynitrides, the interface's own dipole and the other properties are unchecked.", "properties": {"barrier for holes": {"bar": "missed, with an error in a change of 0.63 eV, where 0.5 was allowed and predicting no change gives 1.03", "least_change_taken_as_resolved": "0.65 eV"}}, "failed": {"barrier for electrons": "an error in a change of 1.63 eV, against a bar of 0.50 and 1.60 for predicting no change"}}, "known_limit": "Against 12 measured cases on GaN and SiC, ten of this method's conduction edges were within about 0.8 eV, as often high as low. MgO's was about 3 eV too low, and that of an oxide of Al and Ti 1.5 eV too high. So a change in the barrier for electrons between insulators was no better than predicting none.", "caveats": ["By our own rule, a cell is partly crystallised if its cations' strongest Bragg peak is over half a perfect crystal's. Glassy ones have 0.15 to 0.4 of it, and some lie between.", "The hybrid's gaps of these glasses can miss those of real films by about 2 eV either way. Silica's is 9.9 eV against a measured 8.9 (Afanas'ev and Stesmans, 2000), and MgO's barriers on GaN are 2.3 eV for holes and 0.1 for electrons, against a measured 1.2 and 2.8 (Supardan and colleagues, 2019)."], "quench_ps": 13.8, "partly_crystallised": false, "density_g_cm3": 4.288, "optical_permittivity_zz": 3.756, "gap_ev": {"r2scan": 4.373, "hse06": 5.429, "dielectric_dependent_pbe0": 6.34, "dielectric_dependent_pbe0_with_vibrations": 5.779}, "cations": {"Ca": {"anions_around": 6.0, "median_bond_angstrom": 2.399}, "Zr": {"anions_around": 6.042, "median_bond_angstrom": 2.114}}, "largest_force_left_ev_angstrom": 0.029, "structure_from_learned_potential": {"lattice_angstrom": [[11.483, 0.0, 0.0], [0.0, 11.483, 0.0], [0.0, 0.0, 11.483]], "sites_fractional": [["Ca", 0.0151, 0.3135, 0.0283], ["Ca", 0.3052, 0.6526, 0.7103], ["O", 0.0425, 0.0765, 0.6405], ["Zr", 0.9505, 0.039, 0.4935], ["O", 0.1213, 0.4762, 0.053], ["O", 0.9911, 0.4938, 0.4689], ["O", 0.6756, 0.0236, 0.9307], ["Zr", 0.9934, 0.5971, 0.0911], ["O", 0.3225, 0.6405, 0.0252], ["Zr", 0.6127, 0.6341, 0.5915], ["Ca", 0.3432, 0.9879, 0.307], ["O", 0.6643, 0.2028, 0.3998], ["Zr", 0.2811, 0.4673, 0.9905], ["Zr", 0.2857, 0.1399, 0.024], ["Ca", 0.883, 0.5755, 0.7919], ["Ca", 0.0469, 0.837, 0.7231], ["O", 0.9809, 0.1949, 0.8774], ["O", 0.4452, 0.8663, 0.9613], ["O", 0.3728, 0.3025, 0.5746], ["O", 0.9241, 0.4046, 0.6944], ["O", 0.9148, 0.7155, 0.3696], ["Ca", 0.7427, 0.2959, 0.5615], ["Zr", 0.0047, 0.0771, 0.1981], ["O", 0.9577, 0.4905, 0.2465], ["Zr", 0.0801, 0.4801, 0.6191], ["O", 0.5824, 0.8743, 0.1478], ["O", 0.5836, 0.6558, 0.0599], ["Zr", 0.3368, 0.9615, 0.8231], ["Zr", 0.6996, 0.0389, 0.3324], ["O", 0.0933, 0.6878, 0.2076], ["O", 0.4922, 0.2941, 0.7912], ["O", 0.3008, 0.1118, 0.7304], ["O", 0.9352, 0.2586, 0.2045], ["O", 0.2443, 0.2854, 0.9262], ["Zr", 0.4037, 0.4624, 0.4947], ["O", 0.3738, 0.8686, 0.4727], ["Zr", 0.6722, 0.7271, 0.232], ["Zr", 0.0572, 0.8145, 0.3386], ["O", 0.5791, 0.4598, 0.5863], ["O", 0.2244, 0.9905, 0.9669], ["O", 0.2486, 0.5142, 0.5693], ["O", 0.1404, 0.3142, 0.6784], ["Zr", 0.9704, 0.3248, 0.364], ["Zr", 0.9762, 0.2341, 0.71], ["O", 0.3186, 0.815, 0.2149], ["O", 0.0219, 0.7185, 0.9707], ["O", 0.6369, 0.3948, 0.064], ["Zr", 0.3278, 0.2882, 0.7585], ["O", 0.626, 0.8189, 0.5594], ["O", 0.7073, 0.5384, 0.2311], ["O", 0.0365, 0.9023, 0.1754], ["O", 0.0869, 0.0042, 0.3731], ["O", 0.3354, 0.4755, 0.8186], ["Ca", 0.5019, 0.4855, 0.2096], ["O", 0.1836, 0.7266, 0.4158], ["Ca", 0.8975, 0.8549, 0.0364], ["Zr", 0.724, 0.5365, 0.0328], ["O", 0.7979, 0.1698, 0.7364], ["O", 0.936, 0.227, 0.5127], ["O", 0.4383, 0.096, 0.9304], ["Zr", 0.4897, 0.197, 0.4521], ["O", 0.3312, 0.1495, 0.4001], ["O", 0.6589, 0.1095, 0.1739], ["Ca", 0.1391, 0.5415, 0.3399], ["O", 0.5136, 0.6601, 0.7336], ["O", 0.899, 0.9181, 0.8415], ["O", 0.8188, 0.6919, 0.116], ["O", 0.7999, 0.3853, 0.3969], ["O", 0.1533, 0.1682, 0.1459], ["Ca", 0.2908, 0.2854, 0.2646], ["Zr", 0.5491, 0.0264, 0.0621], ["Zr", 0.8458, 0.0709, 0.8856], ["Zr", 0.8007, 0.8037, 0.4932], ["O", 0.7019, 0.5828, 0.865], ["O", 0.973, 0.861, 0.5244], ["O", 0.903, 0.0566, 0.0568], ["O", 0.3651, 0.3858, 0.1114], ["O", 0.7427, 0.8629, 0.3207], ["O", 0.4015, 0.097, 0.1524], ["O", 0.334, 0.5372, 0.3407], ["O", 0.4489, 0.6397, 0.5101], ["O", 0.5007, 0.6871, 0.2651], ["Ca", 0.1761, 0.8077, 0.058], ["Ca", 0.7227, 0.2971, 0.2183], ["Ca", 0.5407, 0.4762, 0.8134], ["Zr", 0.357, 0.7168, 0.3758], ["O", 0.0671, 0.6222, 0.7111], ["O", 0.5407, 0.1138, 0.5956], ["O", 0.8784, 0.0788, 0.3244], ["O", 0.4916, 0.9303, 0.7365], ["O", 0.4717, 0.3553, 0.3638], ["O", 0.8904, 0.4826, 0.9917], ["Ca", 0.5965, 0.7896, 0.8477], ["Ca", 0.5796, 0.1246, 0.7835], ["O", 0.7892, 0.6752, 0.6256], ["O", 0.6984, 0.661, 0.414], ["Ca", 0.2022, 0.1773, 0.5403], ["Zr", 0.5075, 0.9391, 0.5587], ["Zr", 0.4398, 0.7523, 0.0951], ["Zr", 0.8359, 0.5503, 0.3611], ["O", 0.1416, 0.3288, 0.3807], ["O", 0.2398, 0.8325, 0.7646], ["O", 0.7806, 0.987, 0.5073], ["O", 0.5297, 0.0185, 0.3897]]}, "structure_after_r2scan": {"lattice_angstrom": [[11.489, 0.027, -0.01], [0.027, 11.543, 0.011], [-0.01, 0.011, 11.257]], "sites_fractional": [["Ca", 0.0074, 0.318, 0.0314], ["Ca", 0.3073, 0.6542, 0.6961], ["O", 0.0342, 0.068, 0.6474], ["Zr", 0.9309, 0.0412, 0.5027], ["O", 0.1209, 0.4773, 0.0633], ["O", 0.9926, 0.4878, 0.4843], ["O", 0.67, 0.0212, 0.9247], ["Zr", 0.995, 0.5995, 0.1077], ["O", 0.3775, 0.5983, 0.0303], ["Zr", 0.6104, 0.6181, 0.5981], ["Ca", 0.3779, 0.9755, 0.3004], ["O", 0.6612, 0.2062, 0.3819], ["Zr", 0.2725, 0.4539, 0.9868], ["Zr", 0.2758, 0.1422, 0.0158], ["Ca", 0.889, 0.5769, 0.7878], ["Ca", 0.0529, 0.845, 0.7228], ["O", 0.9746, 0.1888, 0.8862], ["O", 0.4435, 0.8684, 0.9529], ["O", 0.3736, 0.2995, 0.5657], ["O", 0.9401, 0.4033, 0.7195], ["O", 0.9163, 0.7122, 0.375], ["Ca", 0.7286, 0.2824, 0.5607], ["Zr", 0.9966, 0.0794, 0.2035], ["O", 0.9581, 0.4929, 0.2653], ["Zr", 0.0877, 0.4757, 0.6308], ["O", 0.5624, 0.8974, 0.1689], ["O", 0.6146, 0.7018, 0.049], ["Zr", 0.3395, 0.9648, 0.8104], ["Zr", 0.6936, 0.0436, 0.3059], ["O", 0.098, 0.6912, 0.2218], ["O", 0.4861, 0.3079, 0.7942], ["O", 0.3009, 0.1134, 0.7191], ["O", 0.9266, 0.2597, 0.2083], ["O", 0.2298, 0.2841, 0.9145], ["Zr", 0.4053, 0.4571, 0.4849], ["O", 0.4324, 0.8549, 0.4668], ["Zr", 0.6764, 0.7274, 0.2332], ["Zr", 0.0567, 0.8184, 0.3506], ["O", 0.5794, 0.4484, 0.5684], ["O", 0.2217, 0.9909, 0.9551], ["O", 0.2464, 0.5105, 0.5567], ["O", 0.1421, 0.303, 0.6703], ["Zr", 0.9674, 0.3305, 0.3676], ["Zr", 0.9774, 0.2318, 0.7159], ["O", 0.3225, 0.8098, 0.2057], ["O", 0.0313, 0.7187, 0.9827], ["O", 0.6163, 0.4284, 0.045], ["Zr", 0.3238, 0.2919, 0.7477], ["O", 0.6547, 0.8028, 0.6157], ["O", 0.711, 0.5418, 0.2334], ["O", 0.0371, 0.9055, 0.1852], ["O", 0.0709, 0.0128, 0.3876], ["O", 0.3133, 0.4737, 0.8084], ["Ca", 0.4787, 0.4836, 0.1916], ["O", 0.1973, 0.7478, 0.4258], ["Ca", 0.9, 0.8511, 0.038], ["Zr", 0.7291, 0.5545, 0.0293], ["O", 0.7973, 0.1674, 0.7376], ["O", 0.9274, 0.2248, 0.52], ["O", 0.4308, 0.1019, 0.9222], ["Zr", 0.4886, 0.197, 0.4474], ["O", 0.3341, 0.1325, 0.3994], ["O", 0.6498, 0.1275, 0.1545], ["Ca", 0.1412, 0.5446, 0.3573], ["O", 0.5078, 0.6481, 0.7405], ["O", 0.8961, 0.9124, 0.8414], ["O", 0.83, 0.6929, 0.1231], ["O", 0.7958, 0.3867, 0.4053], ["O", 0.141, 0.1664, 0.1386], ["Ca", 0.2823, 0.2661, 0.2625], ["Zr", 0.5391, 0.0321, 0.0545], ["Zr", 0.841, 0.0651, 0.8863], ["Zr", 0.7947, 0.7998, 0.4933], ["O", 0.708, 0.5949, 0.8554], ["O", 0.9601, 0.862, 0.5312], ["O", 0.8917, 0.0475, 0.0647], ["O", 0.3528, 0.3569, 0.1016], ["O", 0.7484, 0.866, 0.3182], ["O", 0.3898, 0.0982, 0.1475], ["O", 0.3344, 0.5416, 0.3339], ["O", 0.4502, 0.6302, 0.5129], ["O", 0.5038, 0.6807, 0.2519], ["Ca", 0.1732, 0.8229, 0.0675], ["Ca", 0.7128, 0.32, 0.2233], ["Ca", 0.5252, 0.4844, 0.8556], ["Zr", 0.3681, 0.7171, 0.3742], ["O", 0.0731, 0.6251, 0.7134], ["O", 0.5658, 0.1294, 0.5928], ["O", 0.8663, 0.0779, 0.3294], ["O", 0.4998, 0.9449, 0.7268], ["O", 0.4639, 0.349, 0.3492], ["O", 0.8898, 0.4874, 0.9998], ["Ca", 0.6034, 0.7952, 0.8328], ["Ca", 0.5777, 0.14, 0.7858], ["O", 0.7995, 0.6226, 0.584], ["O", 0.6823, 0.673, 0.4126], ["Ca", 0.1958, 0.158, 0.5344], ["Zr", 0.5594, 0.9461, 0.5594], ["Zr", 0.4477, 0.7522, 0.087], ["Zr", 0.8298, 0.5536, 0.3935], ["O", 0.138, 0.3195, 0.3813], ["O", 0.2472, 0.8361, 0.7481], ["O", 0.7528, 0.9803, 0.5144], ["O", 0.5402, 0.0266, 0.3903]]}, "run_times": ["r²SCAN and HSE06 on the channel's crystal in our DFT code (4 atoms): 11 s on 16 vCPUs (Intel Xeon).", "melt, quench and vibrations of the glass with PET-MAD, 6 runs (104 atoms): 931 to 984 s each on 4 vCPUs (Intel Xeon).", "r²SCAN relaxation of the glass in our DFT code, 6 runs (104 atoms): 106 to 472 s each on 16 vCPUs (AMD EPYC, Intel Xeon).", "levels of the glass in our DFT code, once with HSE06 and twice with dielectric-dependent PBE0, 6 runs (104 atoms): 231 to 384 s each on 16 vCPUs (AMD EPYC).", "melt and quench of the insulator on the channel with PET-MAD, 10 runs (286 atoms): 710 to 1,575 s each on 16 vCPUs (AMD EPYC, Intel Xeon).", "r²SCAN relaxation of the stack in our DFT code, 10 runs (376 atoms): 304 to 622 s each on 16 vCPUs (AMD EPYC, Intel Xeon)."]}